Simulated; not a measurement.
{"formula": "PdAuGa3", "space_group": "Immm", "property": "Mössbauer parameters", "of": {"nucleus": "197Au"}, "method": {"name": "r²SCAN", "program": "dft", "known_error": "Those of linear gold(I) were 11 to 38% too small, and those of square-planar gold(III) up to 1.9 mm/s off, most of all where the measured one is near zero."}, "notes": ["Spin–orbit coupling is left out, which can move the gradients at and beside Au. In our tests it moved some heavy elements' by next to nothing, and Bi's in Bi₂Se₃ by over half.", "The line was fitted to shifts from −1.47 to +2.45 mm/s, so one outside that range may be further off."], "structure": {"cell": {"a": 3.938, "b": 7.76, "c": 11.123}, "sites": [["Pd", "4i", 0, 0, 0.2276], ["Au", "4g", 0, 0.192, 0], ["Ga", "4j", 0.5, 0, 0.3791], ["Ga", "8l", 0, 0.2912, 0.3454]], "relaxed_in": "r²SCAN", "starting_structure": "a calculated one from the Alexandria database"}, "values": {"sites": {"Au": {"isomer_shift_mm_per_s": null, "quadrupole_splitting_mm_per_s": -0.68, "Vzz_1e21_V_per_m2": -6.08, "asymmetry": 0.61, "Vzz_axis": "along c"}}}, "ground_state": {"method": "r²SCAN", "program": "dft", "energy_above_hull_meV_per_atom": 67, "magnetic_order": "none"}, "notes_on_the_results": {"notes": ["The parameters are for atoms at rest. Velocities are for the γ ray of 77.3 keV. The splitting has the sign of eQVzz, for the ground level's tabulated quadrupole moment Q of +547 mb (Stone, IAEA, INDC(NDS)-0833, 2021).", "At Au the isomer shift comes out as +3.24 mm/s.", "By Löwdin's projections in the DFT code, Au's d orbitals hold 9.57 electrons, and dxy + dx²−y² − (dxz + dyz)/2 − dz² is +0.03, with z along the axis of Vzz. These counts move charge from anions to cations, so they compare only between sites with like neighbours, and to about 0.03 electron. A positive imbalance makes Vzz more positive, but uneven p orbitals, which aren't counted, often outweigh it.", "The isomer shift is against a source in Pt, from the density at the nucleus by a straight line that is fitted to the measured shifts of 12 sites. It misses those by nearly a fifth of their range, so the shift isn't given as a value."]}, "run_times": {"this_property": ["r²SCAN single point with electric field gradients (10 atoms, 2,700 k-points): 34 s on 16 vCPUs (Intel Xeon).", "r²SCAN single point with electric field gradients on a coarser k-mesh as a check (10 atoms, 1,080 k-points): 77 s on 4 vCPUs (Intel Xeon).", "r²SCAN single point (10 atoms, 540 k-points): 38 s on 4 vCPUs (AMD EPYC).", "Together these used 17 vCPU-minutes."]}}